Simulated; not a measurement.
{"formula": "MnI2", "space_group": "P-3m1", "property": "band gap and magnetic moments under pressure", "method": {"name": "r²SCAN+U+rVV10 (U = 1.7 eV on Mn), from cells of slightly less and more volume with the shape and atoms relaxed, at 0 K", "program": "dft", "known_error": "In our tests of r²SCAN on nine mostly stiff crystals without moments, the gap's dE/d ln V was on average 1.0 eV from the measured one and its dE/dP 7 meV per GPa, though a soft crystal's error per GPa can be many times that, and those tests say nothing of a magnet's slopes."}, "notes": ["Its molecules, chains or layers are only weakly bound to one another, so the modulus, and any slope per GPa, is rough.", "The slopes leave out spin–orbit coupling, which can change them.", "The remaining notes are on the crystal's structure and ground state.", "In our tests on five chlorides and bromides, the gap in r²SCAN with a U was up to 1.5 eV too narrow.", "With spin–orbit coupling a gap in r²SCAN+U+rVV10 is usually too narrow, so it needn't be nearer the real one than the gap without.", "r²SCAN+U+rVV10 can choose the wrong magnetic order, or give one to a crystal that really has none."], "structure": {"cell": {"a": 4.144, "c": 6.843}, "sites": [["Mn", "1a", 0, 0, 0], ["I", "2d", "1/3", "2/3", 0.2438]], "relaxed_in": "r²SCAN+U+rVV10 (U = 1.7 eV on Mn)", "starting_structure": "a calculated one from the Materials Project"}, "values": {"gap_slope_with_pressure_meV_per_GPa": -102, "gap_slope_with_log_volume_eV": 1.79, "least_direct_gap_slope_with_log_volume_eV": 1.33, "log_moment_slope_with_log_volume": 0.02, "hydrostatic_bulk_modulus_GPa": 17.5}, "ground_state": {"method": "r²SCAN+U+rVV10", "program": "dft", "energy_above_hull_meV_per_atom": 0, "band_gap_eV": 2.82, "band_gap_with_spin_orbit_eV": 2.5, "magnetic_order": "antiferromagnetic"}, "notes_on_the_results": {"notes": ["With 2% less and more volume (steps of 0.02 in ln V), and the shape and atoms relaxed, in the same magnetic order, the pressure changes by +0.38 and −0.32 GPa, which is a bulk modulus of 17.5 GPa. Each 1% of volume changes a by 0.18% and c by 0.63%.", "The r²SCAN+U+rVV10 gap changes by −36 meV when squeezed and by +35 meV when stretched, so dE/d ln V is 1.79 eV and dE/dP is −102.4 meV per GPa.", "The least direct gap changes by −27 meV when squeezed and by +26 meV when stretched, so its dE/d ln V is 1.33 eV and its dE/dP is −75.8 meV per GPa.", "The integral of the spin density's size, which is 1.66 μB per atom, changes by −0.05% when squeezed and by +0.04% when stretched, so d ln m/d ln V is 0.02."]}, "run_times": {"this_property": ["r²SCAN+U+rVV10 relaxation in a fixed cell, 5 runs (6 atoms, 225 k-points, spin-polarised): from 7 s (1 step) to 14 s (3 steps) on 16 vCPUs (AMD EPYC), summing to 55 s.", "r²SCAN+U+rVV10 single point with band energies, 3 runs (6 atoms, 225 k-points, bands at 34 k-points, spin-polarised): 6 to 11 s each on 16 vCPUs (AMD EPYC), summing to 26 s.", "Together these used 22 vCPU-minutes."]}}